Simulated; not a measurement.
{"formula": "Cs3SbSe3", "space_group": "P2_13", "property": "Mössbauer parameters", "of": {"nucleus": "121Sb"}, "method": {"name": "r²SCAN+rVV10", "program": "dft", "known_error": "In our tests its isomer shifts missed 16 measured ones by 0.5 mm/s on average, and its quadrupole couplings missed 83 measured ones of various elements, three of them Sb's, by 10% in the median."}, "notes": ["The parameters are for atoms at rest. Velocities are for the γ ray of 37.13 keV. The coupling is eQVzz, for the ground level's tabulated quadrupole moment Q of −543 mb (Stone, IAEA, INDC(NDS)-0833, 2021).", "The isomer shift is against InSb, from the density at the nucleus by a straight line that is fitted to the measured shifts of 16 sites. In our tests that line put InSb itself at +0.47 mm/s, and not at zero. How well it ranks similar crystals hasn't been tested.", "Spin–orbit coupling is left out, which can move the gradients at and beside Sb. In our tests it moved some heavy elements' by next to nothing, and Bi's in Bi₂Se₃ by over half.", "The remaining notes are on the crystal's structure and ground state.", "The gap in r²SCAN+rVV10 is typically 20 to 30% too narrow, by our tests."], "values": {"sites": {"Sb": {"isomer_shift_mm_per_s": -2.47, "quadrupole_coupling_mm_per_s": 10.36, "Vzz_1e21_V_per_m2": -23.6, "asymmetry": 0, "Vzz_axis": "along ⟨111⟩"}}}, "structure": {"cell": {"a": 10.542}, "sites": [["Cs", "4a", 0.0707, 0.0707, 0.0707], ["Cs", "4a", 0.3119, 0.3119, 0.3119], ["Cs", "4a", 0.8187, 0.8187, 0.8187], ["Sb", "4a", 0.5289, 0.5289, 0.5289], ["Se", "12b", 0.0059, 0.2031, 0.3984]], "relaxed_in": "r²SCAN+rVV10", "starting_structure": "a measured one from the Crystallography Open Database"}, "ground_state": {"method": "r²SCAN+rVV10", "program": "dft", "energy_above_hull_meV_per_atom": 0, "magnetic_order": "none"}, "notes_on_the_results": {"notes": ["By Löwdin's projections, Sb's valence shell holds 1.71 s and 2.69 p electrons, of which the p orbital along the axis of Vzz holds 1.10 electrons, and the two across it 0.80 each on average. These counts move charge from anions to cations, so they compare only between sites with like neighbours, and to about 0.03 electron. In our tests such counts followed large changes of a gradient, but not always those of about 10%. In a few test crystals an s electron was worth about −19 mm/s of shift, and a p electron +1."]}, "run_times": {"this_property": ["r²SCAN+rVV10 single point with electric field gradients (28 atoms, 32 k-points): 19 s on 16 vCPUs (AMD EPYC).", "r²SCAN+rVV10 single point (28 atoms, 32 k-points): 28 s on 16 vCPUs (AMD EPYC).", "Together these used 13 vCPU-minutes."]}}